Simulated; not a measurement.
{"subject": "GaAlAs₂ with O on 6.25% of the As sites (1.4×10²¹ cm⁻³)", "series": ["Dopants on 6.25% of the As sites of GaAlAs₂ (1.4×10²¹ cm⁻³)", "O on As in GaAlAs₂"], "host": {"name": "GaAlAs₂", "space_group": "P-4m2", "conventional_vectors_ang": {"a": [0.0, -4.014, 0.0], "b": [4.014, 0.0, 0.0], "c": [0.0, 0.0, 5.669]}, "about": "Its lattice was relaxed beforehand in our DFT code, with r²SCAN. It's an ordered model of an alloy whose real crystals are usually disordered.", "conduction_edge_at": "R", "valence_edge_at": "Γ"}, "cell": {"about": "One neutral dopant in a periodic cell with the undoped lattice, so the dopants form an ordered array, all of them substitutional, with no pairs, clusters or compensating defects. It doesn't show whether so much can be dissolved, or how much of it would be active in a real sample. In particular, one neutral dopant can't form a negative DX centre by taking another's electron.", "formula": "Ga8Al8As15O", "nearest_dopants_apart_ang": 9.8, "vectors_ang": [[0.0, 8.028, 5.669], [8.028, 0.0, -5.669], [-8.028, 0.0, -5.669]]}, "structure": {"method": "r²SCAN in VASP 6.6.1 (our patched build), on a k-mesh of 3×3×3, through Γ, with our own optimiser. PBEsol first relaxed 6 starts with no symmetry in a cell of 64 atoms: the dopant on its site, with its neighbours moved out or in, with a bond broken in either of two ways, and shaken. r²SCAN then relaxed the lowest few there, each with the symmetry that it nearly had, and the best once more with no symmetry and a bond stretched. The lowest, and up to three others that might be lower at this concentration, were then relaxed in this cell. A form with less symmetry is taken only if it's lower by about 0.03 eV. In r²SCAN, a dopant whose valence differs from the replaced atom's began with a moment, and unless one is given lost it, or was lower without it. A hybrid's own relaxation, which wasn't run, might trap a carrier that this leaves free.", "site": "As site, beside 2 Al and 2 Ga", "point_group": "mm2", "keeps_the_site's_symmetry": true, "dopant's_move_ang": 0.82, "bonds_ang": ["Al 1.748", "Al 1.748", "Ga 3.088", "Ga 3.088"], "moment_bohr_magnetons": 0.93, "the_replaced_atom's_bonds_ang": ["Al 2.454", "Al 2.454", "Ga 2.460", "Ga 2.460"], "atoms_near_the_dopant_ang": ["O 0.000 0.000 0.000", "Al 1.637 0.000 0.614", "Al -1.637 0.000 0.614", "Ga 0.000 -2.001 -2.352", "Ga 0.000 2.001 -2.352", "As 1.998 -1.989 2.032", "As -1.997 -1.989 2.032", "As -1.997 1.989 2.032", "As 1.998 1.989 2.032", "As 3.804 0.000 -0.774", "As -3.804 0.000 -0.774", "As 0.000 3.930 -0.805", "As 0.000 -3.930 -0.805", "Ga 0.000 -2.052 3.455", "Ga 0.000 2.052 3.455"], "other_forms": [{"energy_over_it_eV": -0.02, "site": "As site, beside 2 Al and 2 Ga", "point_group": "m", "keeps_the_site's_symmetry": false, "dopant's_move_ang": 0.83, "bonds_ang": ["Al 1.744", "Al 1.744", "Ga 3.032", "Ga 3.258"], "moment_bohr_magnetons": 0.95}], "notes": ["Another site or form lies close, and the other methods might prefer it."]}, "lattice_strain": {"method": "r²SCAN in VASP 6.6.1 (our patched build): the doped cell's stress, less the undoped cell's and corrected for the plane waves' cutoff and the forces left on its atoms, over the host's stiffness. This is the strain that would free the cell, to first order, averaged over the dopant's orientations. It includes the free carriers' own effect. The bands below are at the undoped lattice, and the gap's further change is the undoped host's under this strain, in r²SCAN.", "known_error": "Against measured lattices, for 17 dopants in Si, Ge, diamond, GaAs, GaSb and two oxides, the median error in the strain over the dopants' density was 0.25 Å³, or 9%, with every sign right, which passed our check. In those oxides, Nb's in SrTiO₃ was 1% too large, and Sn's in In₂O₃ 37% too small. It has no layered host.", "mean_linear_strain_percent": -0.477, "by_axis_percent": {"across c": -1.119, "along c": 0.805}, "linear_strain_over_the_dopants'_density_ang3": -3.49, "gap's_further_change_eV": 0.009}, "bands": {"method": "Each method is a self-consistent run in VASP 6.6.1 (our patched build) on the structure above, with a Gaussian smearing of 0.08 eV and no spin–orbit coupling. Our own script unfolds its orbitals by projecting them on the host's Bloch states. A doped cell's band edge is where most of the weight of the host's edge state has gone, so the dopant's own states may lie in the gap beyond it. Where the dopant splits degenerate states, an edge or valley is the mean of those that fold onto one k-point of the cell. Changes are from the same cell with no dopant, and an edge's own shift is against the mean potential at the cores of the host's atoms beyond the dopant's neighbours. A share on an atom is that of the weight within all the atoms' spheres. Carriers count as free where over half of their orbital (or 35%, if that gives a whole number of them) lies on the host's few states nearest the edge, or nearly all on its nearest dozen, and the edge itself holds some. Two filled orbitals that share one such state evenly count as one. The plane waves reach 430 eV, with the PAW files Al_GW, As_GW, Ga_d_GW and O_GW. Levels are from the doped cell's valence edge, and their ranges are over the k-points that were run. The dopant's own are the states with over a quarter of their weight on it, within the energies that were looked at. For these levels, an edge that isn't well defined is taken as the undoped cell's, aligned by the potential at the cores, or, in a cell with no free carriers or partly filled band, as its lowest empty level, if that is higher.", "known_error": "Which of a dopant's carriers are bound, and its own levels, weren't checked against measurements, and one dopant in a cell can't be a mixture of charge states. Mo on 6.25% of In₂O₃'s In sites has no free electrons here in HSE06, though measured Mo-doped films have 2 to 5×10²⁰ cm⁻³. In our tests on F in ZnO and Al in Si, a cutoff of 620 eV with finer grids moved the meta-GGAs' change of gap, Fermi level and mass by at most 1%. For Al in 54 atoms of Si, a finer k-mesh moved HSE06's by 3%, 1% and under 1%. The array's shape matters. For 147 dopants in two shapes of cell, scaled to one concentration, r²SCAN's change of gap differed by a median of 0.012 eV (28% of it), and for one in ten by over 0.04 eV, or more than its own size. ", "HSE06, a screened hybrid": {"k_mesh": "2×2×2, shifted off Γ", "spin": "It was started with a moment, and the array's moments are all parallel. An edge's level is the two spins' mean.", "outcome": "It gives no free carriers.", "moment_bohr_magnetons": {"cell": 1.0, "in_the_dopant's_sphere": 0.04, "in_its_neighbours'": 0.25}, "undoped_gap_eV": 1.824, "conduction_edge": {"note": "It isn't well defined, since the dopant spreads its weight over levels that lie well apart.", "split_in_the_majority_spin_between": [{"shift_eV": -1.206, "weight_percent": 19}, {"shift_eV": -0.136, "weight_percent": 32}, {"shift_eV": 0.488, "weight_percent": 14}, {"shift_eV": 0.548, "weight_percent": 22}]}, "valence_edge": {"shift_eV": -0.162, "weight_kept_percent": 81, "on_the_dopant_percent": 1.6, "minority_spin_over_majority_eV": 0.026}, "gap_between_the_cell's_filled_and_empty_bands_at_the_k_points_run_eV": 0.124, "next_valleys": [{"band": "conduction", "at": "Γ", "from_the_edge_when_undoped_eV": 0.049, "change_eV": null}, {"band": "conduction", "at": "0.94 of the way from Γ to M", "from_the_edge_when_undoped_eV": 0.254, "change_eV": null}], "impurity_bands_in_the_gap": [{"spin": "majority", "range_at_its_few_k_points_eV": [0.61, 1.17], "on_the_dopant_percent": 8, "on_its_neighbours_percent": 43, "can_hold_electrons": 1}, {"spin": "minority", "range_at_its_few_k_points_eV": [1.29, 2.03], "on_the_dopant_percent": 7, "on_its_neighbours_percent": 43, "can_hold_electrons": 1}], "energies_looked_at_eV": [-1.0, 4.3], "notes": ["Its k-mesh is too coarse to give a wide band's mean level or filling, and may part one such band into several entries."]}, "r²SCAN, a meta-GGA": {"k_mesh": "6×6×6, shifted off Γ", "spin": "It was started with a moment, and the array's moments are all parallel. An edge's level is the two spins' mean.", "outcome": "It gives no free carriers.", "moment_bohr_magnetons": {"cell": 0.98, "in_the_dopant's_sphere": 0.05, "in_its_neighbours'": 0.25}, "undoped_gap_eV": 1.448, "conduction_edge": {"note": "It isn't well defined, since the dopant spreads its weight over levels that lie well apart.", "split_in_the_majority_spin_between": [{"shift_eV": -1.018, "weight_percent": 22}, {"shift_eV": -0.151, "weight_percent": 31}, {"shift_eV": 0.465, "weight_percent": 16}, {"shift_eV": 0.61, "weight_percent": 21}]}, "valence_edge": {"shift_eV": -0.158, "weight_kept_percent": 79, "on_the_dopant_percent": 1.8, "minority_spin_over_majority_eV": 0.025}, "gap_between_the_cell's_filled_and_empty_bands_at_the_k_points_run_eV": -0.057, "next_valleys": [{"band": "conduction", "at": "Γ", "from_the_edge_when_undoped_eV": 0.074, "change_eV": null}, {"band": "conduction", "at": "0.94 of the way from Γ to M", "from_the_edge_when_undoped_eV": 0.303, "change_eV": null}], "impurity_bands_in_the_gap": [{"spin": "majority", "mean_eV": 0.89, "range_eV": [0.46, 1.01], "filled_percent": 99, "on_the_dopant_percent": 8, "on_its_neighbours_percent": 41, "can_hold_electrons": 1}, {"spin": "minority", "mean_eV": 1.48, "range_eV": [0.95, 1.64], "filled_percent": 1, "on_the_dopant_percent": 7, "on_its_neighbours_percent": 41, "can_hold_electrons": 1}], "energies_looked_at_eV": [-1.0, 3.9], "notes": ["The cell's own gap is negative, as its filled and empty bands overlap."]}, "TASK, a meta-GGA made for band gaps": {"k_mesh": "6×6×6, shifted off Γ", "spin": "It was started with a moment, and the array's moments are all parallel. An edge's level is the two spins' mean.", "outcome": "It gives no free carriers.", "moment_bohr_magnetons": {"cell": 1.0, "in_the_dopant's_sphere": 0.03, "in_its_neighbours'": 0.34}, "undoped_gap_eV": 1.993, "conduction_edge": {"note": "It isn't well defined, since the dopant spreads its weight over levels that lie well apart.", "split_in_the_majority_spin_between": [{"shift_eV": -1.38, "weight_percent": 18}, {"shift_eV": -0.477, "weight_percent": 19}, {"shift_eV": 0.384, "weight_percent": 28}, {"shift_eV": 0.622, "weight_percent": 23}]}, "valence_edge": {"shift_eV": -0.157, "weight_kept_percent": 79, "on_the_dopant_percent": 1.6, "split_in_the_majority_spin_between": [{"shift_eV": -0.175, "weight_percent": 79}, {"shift_eV": 1.674, "weight_percent": 8}], "minority_spin_over_majority_eV": 0.035}, "gap_between_the_cell's_filled_and_empty_bands_at_the_k_points_run_eV": 0.476, "next_valleys": [{"band": "conduction", "at": "Γ", "from_the_edge_when_undoped_eV": 0.159, "change_eV": null}, {"band": "conduction", "at": "0.94 of the way from Γ to M", "from_the_edge_when_undoped_eV": 0.352, "change_eV": null}], "impurity_bands_in_the_gap": [{"spin": "majority", "mean_eV": 1.0, "range_eV": [0.67, 1.1], "filled_percent": 100, "on_the_dopant_percent": 8, "on_its_neighbours_percent": 43, "can_hold_electrons": 1}, {"spin": "majority", "mean_eV": 1.76, "range_eV": [1.58, 1.99], "filled_percent": 0, "on_the_dopant_percent": 3, "on_its_neighbours_percent": 49, "can_hold_electrons": 1}], "energies_looked_at_eV": [-1.0, 4.7]}, "LAK, a meta-GGA made for gaps and bonding": {"k_mesh": "6×6×6, shifted off Γ", "spin": "It was started with a moment, and the array's moments are all parallel. An edge's level is the two spins' mean.", "outcome": "It gives no free carriers.", "moment_bohr_magnetons": {"cell": 1.0, "in_the_dopant's_sphere": 0.06, "in_its_neighbours'": 0.26}, "undoped_gap_eV": 1.808, "conduction_edge": {"note": "It isn't well defined, since the dopant spreads its weight over levels that lie well apart.", "split_in_the_majority_spin_between": [{"shift_eV": -1.283, "weight_percent": 18}, {"shift_eV": -0.34, "weight_percent": 21}, {"shift_eV": 0.352, "weight_percent": 26}, {"shift_eV": 0.537, "weight_percent": 25}]}, "valence_edge": {"shift_eV": -0.15, "weight_kept_percent": 80, "on_the_dopant_percent": 1.9, "minority_spin_over_majority_eV": 0.029}, "gap_between_the_cell's_filled_and_empty_bands_at_the_k_points_run_eV": 0.271, "next_valleys": [{"band": "conduction", "at": "Γ", "from_the_edge_when_undoped_eV": 0.142, "change_eV": null}, {"band": "conduction", "at": "0.94 of the way from Γ to M", "from_the_edge_when_undoped_eV": 0.247, "change_eV": null}], "impurity_bands_in_the_gap": [{"spin": "majority", "mean_eV": 0.92, "range_eV": [0.56, 1.02], "filled_percent": 100, "on_the_dopant_percent": 9, "on_its_neighbours_percent": 43, "can_hold_electrons": 1}, {"spin": "majority", "mean_eV": 1.68, "range_eV": [1.5, 1.91], "filled_percent": 0, "on_the_dopant_percent": 4, "on_its_neighbours_percent": 49, "can_hold_electrons": 1}, {"spin": "minority", "mean_eV": 1.74, "range_eV": [1.29, 1.89], "filled_percent": 0, "on_the_dopant_percent": 7, "on_its_neighbours_percent": 43, "can_hold_electrons": 1}], "energies_looked_at_eV": [-1.0, 4.2]}, "agreement": "The methods agree on the number of free carriers."}, "run_times": ["PBEsol relaxation of a doped cell in VASP, 6 runs (64 atoms): 339 to 1,284 s each on 8 vCPUs (AMD EPYC, Intel Xeon).", "r²SCAN relaxation of a doped cell in VASP, 4 runs (32 to 64 atoms): 1,508 to 9,274 s each on 32 vCPUs (AMD EPYC, Intel Xeon).", "r²SCAN relaxation of a doped cell in VASP (32 atoms): 1,675 s on 16 vCPUs (AMD EPYC).", "r²SCAN stress of the doped cell in VASP (32 atoms): 1,602 s on 32 vCPUs (AMD EPYC).", "r²SCAN stress of the undoped cell in VASP (32 atoms): 920 s on 16 vCPUs (AMD EPYC).", "r²SCAN bands of the doped cell in VASP (32 atoms): 1,122 s on 32 vCPUs (Intel Xeon).", "r²SCAN bands of the undoped cell in VASP (32 atoms): 446 s on 32 vCPUs (AMD EPYC).", "TASK bands of the doped cell in VASP (32 atoms): 1,231 s on 32 vCPUs (AMD EPYC).", "TASK bands of the undoped cell in VASP (32 atoms): 481 s on 32 vCPUs (AMD EPYC).", "LAK bands of the doped cell in VASP (32 atoms): 1,159 s on 32 vCPUs (Intel Xeon).", "LAK bands of the undoped cell in VASP (32 atoms): 472 s on 32 vCPUs (Intel Xeon).", "HSE06 bands of the doped cell in VASP (32 atoms): 1,500 s on 32 vCPUs (AMD EPYC).", "HSE06 bands of the undoped cell in VASP (32 atoms): 800 s on 32 vCPUs (Intel Xeon)."]}